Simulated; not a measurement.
{"formula": "LaY5Sb6", "space_group": "C2/m", "property": "relaxed structure and formation energy", "method": {"name": "r²SCAN+rVV10", "program": "dft"}, "notes": ["A learned potential took the relaxation's first steps, and DFT finished it. No distortion of lower symmetry was looked for, except any that an order of spins or orbitals brings, so the crystal may be unstable against one.", "The values with spin–orbit coupling rest on a further run, with no atom moved. All the others leave it out.", "The hull is built from a list of measured and predicted phases of these elements, in the same method. Most of those were relaxed by a learned potential and then loosely by DFT, which in a few left the potential's cell as it was.", "In our tests the cohesive energies of 22 transition metals missed by 0.4 eV per atom on average, and a compound carries its elements' errors in proportion.", "The states at the Fermi level are averaged over about 0.1 eV.", "A label such as Y1 counts that element's sites, in the structure's order.", "The formation energy is relative to double hcp La, hcp Y (ferromagnetic in r²SCAN+rVV10, unlike the real metal; the moments lower that metal by about 40 meV per Y atom) and rhombohedral Sb.", "Our list of phases has no other structure of this formula, so none was compared."], "structure": {"cell": {"a": 7.647, "b": 13.242, "c": 7.649, "beta": 109.48}, "sites": [["La", "2a", 0, 0, 0], ["Y", "2d", 0, 0.5, 0.5], ["Y", "4g", 0, 0.3326, 0], ["Y", "4h", 0, 0.164, 0.5], ["Sb", "4i", 0.2566, 0, 0.7472], ["Sb", "8j", 0.2444, 0.3297, 0.7447]], "relaxed_in": "r²SCAN+rVV10", "before_relaxation": {"source": "a calculated one from the Alexandria database", "space_group": "C2/m", "cell": {"a": 7.677, "b": 13.299, "c": 7.676, "beta": 109.52}, "sites": [["La", "2a", 0, 0, 0], ["Y", "2d", 0, 0.5, 0.5], ["Y", "4g", 0, 0.3324, 0], ["Y", "4h", 0, 0.1638, 0.5], ["Sb", "4i", 0.2566, 0, 0.7477], ["Sb", "8j", 0.2446, 0.3299, 0.7447]]}}, "values": {"formation_energy_eV_per_atom": -1.416, "energy_above_hull_meV_per_atom": 8, "cohesive_energy_eV_per_atom": 4.98, "band_gap_eV": 0.0, "states_at_fermi_level_per_eV_per_atom": 0.11, "unenhanced_sommerfeld_coefficient_mJ_per_K2_per_mol_of_atoms": 0.26, "density_g_per_cm3": 5.98, "volume_Å3_per_atom": 30.43, "magnetic_order": "none", "formation_energy_with_spin_orbit_eV_per_atom": -1.418, "band_gap_with_spin_orbit_eV": 0.0, "states_at_fermi_level_with_spin_orbit_per_eV_per_atom": 0.12, "dimensions_of_bonding": 3, "is_polar": false, "nearest_neighbours_Å": {"Y–Sb": 3.06, "La–Sb": 3.18}, "neighbours": {"La": "6 Sb (2 at 3.18 and 4 at 3.19 Å) [octahedron]", "Y1": "6 Sb (2 at 3.06 and 4 at 3.12 Å) [octahedron]", "Y2": "6 Sb (2 at 3.11 and 4 at 3.12 Å) [octahedron]", "Y3": "6 Sb (2 at 3.08, 2 at 3.11 and 2 at 3.13 Å) [octahedron]", "Sb1": "5 Y (1 at 3.06, 2 at 3.11 and 2 at 3.12 Å) and 1 La at 3.18 Å", "Sb2": "5 Y at 3.08 to 3.13 Å and 1 La at 3.19 Å"}, "lowest_mixture_of_other_formulas": [{"formula": "YSb", "space_group": "Fm-3m", "share_of_atoms": 0.833, "formation_energy_eV_per_atom": -1.405, "structure_is_from": "the Materials Project"}, {"formula": "LaSb", "space_group": "Fm-3m", "share_of_atoms": 0.167, "formation_energy_eV_per_atom": -1.52, "structure_is_from": "the Materials Project"}], "energy_above_that_mixture_meV_per_atom": 8}, "notes_on_the_results": {"notes": ["The relaxed crystal is itself among the listed phases, one from Alexandria.", "No lower state came from starting with parallel spins."], "on_the_method": {"known_error": "On compounds with a large volume per atom in our tests, it missed measured formation enthalpies by 0.06 eV per atom and volumes by 1.7% on average. Its competing phases and elements may have used any of our builds. Put on one zero, their energies agreed within 0.13 meV per atom in nine of ten, but about one magnetic run in fifty ended in another state."}}, "run_times": {"relaxation_and_ground_state": ["The learned potential PET-MAD, first guess at the structure, which DFT may not use (12 atoms): 13 s on 4 vCPUs (Intel Xeon).", "r²SCAN+rVV10 single point (12 atoms, 3×3×3 k-mesh, spin-polarised): 16 s on 4 vCPUs (AMD EPYC).", "r²SCAN+rVV10 single point, 4 runs (12 atoms): from 6 s (96 k-points, spin-polarised, light settings) to 13 s (256 k-points) on 16 vCPUs (AMD EPYC), summing to 36 s.", "r²SCAN+rVV10 relaxation (12 atoms, 5×5×5 k-mesh, 4 steps): 14 s on 16 vCPUs (AMD EPYC).", "r²SCAN+rVV10 single point with band energies (12 atoms, 5×5×5 k-mesh, bands at 189 k-points): 21 s on 16 vCPUs (AMD EPYC).", "r²SCAN+rVV10 single point with density of states (12 atoms, 63 k-points, 504-point k-mesh for the density of states): 19 s on 16 vCPUs (AMD EPYC).", "r²SCAN+rVV10+SOC single point with density of states (12 atoms, 63 k-points, 504-point k-mesh for the density of states): 62 s on 16 vCPUs (AMD EPYC).", "Together these used 42 vCPU-minutes."]}}